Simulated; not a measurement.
{"formula": "Gd(SeO3)Cl", "space_group": "Pnma", "property": "relaxed structure and formation energy", "method": {"name": "r²SCAN", "program": "dft", "known_error": "On oxides and halides in our tests, it missed measured formation enthalpies by 0.07 eV per atom and volumes by 1% on average. Its competing phases and elements may have used any of our builds. Put on one zero, their energies agreed within 0.13 meV per atom in nine of ten, but about one magnetic run in fifty ended in another state."}, "notes": ["A learned potential took the relaxation's first steps, and DFT finished it. No distortion of lower symmetry was looked for, except any that an order of spins or orbitals brings, so the crystal may be unstable against one.", "The hull is built from a list of measured and predicted phases of these elements, in the same method. Most of those were relaxed by a learned potential and then loosely by DFT, which in a few left the potential's cell as it was.", "A label such as O1 counts that element's sites, in the structure's order.", "Our list of phases has no other structure of this formula, so none was compared.", "The gap in r²SCAN is typically 20 to 30% too narrow, by our tests.", "r²SCAN can choose the wrong magnetic order, or give one to a crystal that really has none."], "caution": "Some of these results are doubtful; see the notes after them.", "values": {"formation_energy_eV_per_atom": -2.179, "energy_above_hull_meV_per_atom": 0, "cohesive_energy_eV_per_atom": 4.91, "band_gap_eV": 4.56, "gap_is_direct": true, "least_direct_gap_eV": 4.56, "density_g_per_cm3": 4.61, "volume_Å3_per_atom": 19.18, "magnetic_order": "antiferromagnetic", "kind_of_order_is_decided_in_this_method": false, "net_moment_μB_per_formula_unit": 0.0, "dimensions_of_bonding": 3, "is_polar": false, "nearest_neighbours_Å": {"Se–O": 1.67, "Gd–O": 2.24, "Gd–Cl": 2.76}, "neighbours": {"Gd": "5 O (1 at 2.24, 2 at 2.32 and 2 at 2.41 Å) and 2 Cl at 2.76 and 2.77 Å [GdO₅Cl₂ pentagonal bipyramid]", "Se": "3 O (1 at 1.67 and 2 at 1.73 Å) [SeO₃ trigonal pyramid]", "Cl": "2 Gd at 2.76 and 2.77 Å (144° apart)", "O1": "1 Se at 1.67 Å and 1 Gd at 2.24 Å", "O2": "1 Se at 1.73 Å and 2 Gd at 2.32 and 2.41 Å"}, "shortest_distances_of_other_pairs_Å": {"Gd–Gd": 3.92}, "lowest_mixture_of_other_formulas": [{"formula": "Gd2(SeO3)3", "space_group": "P-1", "share_of_atoms": 0.778, "formation_energy_eV_per_atom": -1.996, "structure_is_by_analogy": true}, {"formula": "GdCl3", "space_group": "P6_3/m", "share_of_atoms": 0.222, "formation_energy_eV_per_atom": -2.603, "structure_is_from": "the Materials Project"}], "energy_above_that_mixture_meV_per_atom": -48}, "structure": {"cell": {"a": 7.345, "b": 7.043, "c": 8.9}, "sites": [["Gd", "4c", 0.1072, 0.25, 0.0389], ["Se", "4c", 0.2122, 0.25, 0.6318], ["Cl", "4c", 0.4416, 0.25, 0.1828], ["O", "4c", 0.2514, 0.25, 0.817], ["O", "8d", 0.1425, 0.5745, 0.0693]], "relaxed_in": "r²SCAN", "before_relaxation": {"source": "a calculated one from the Materials Project", "space_group": "Pnma", "cell": {"a": 7.372, "b": 7.122, "c": 8.979}, "sites": [["Gd", "4c", 0.1082, 0.25, 0.0397], ["Se", "4c", 0.2107, 0.25, 0.6319], ["Cl", "4c", 0.4458, 0.25, 0.1812], ["O", "4c", 0.2523, 0.25, 0.8184], ["O", "8d", 0.1429, 0.5739, 0.0674]]}}, "notes_on_the_results": {"notes": ["The lowest orders that were compared lie within 1 meV per magnetic atom of each other, so in this method the crystal would order only below about 10 K, if at all, unless other pairs of spins couple more strongly.", "Through its 2 Cl and 5 O, Gd shares edges with 2 Gd and 1 Se, and corners with 2 Gd and 3 Se. Through its 3 O, Se shares an edge with 1 Gd, and corners with 3 Gd.", "The formation energy is relative to ferromagnetic hcp Gd, trigonal Se, Cl₂ molecules and O₂ molecules.", "The relaxed crystal is itself among the listed phases, one from the Materials Project, and the Materials Project or the COD lists a sample in its space group.", "The magnetic order is undecided, since the lowest states are too close to rank with confidence.", "The band gap is direct, at the zone-boundary point k = (0.5, 0, 0). The conduction bands are as low at Γ, to within 0.01 eV. Here k is in the reciprocal axes of the conventional cell."]}, "run_times": {"relaxation_and_ground_state": ["r²SCAN single point, 19 runs (spin-polarised): from 18 s (24 atoms, 16 k-points, light settings) to 2.3 min (24 atoms, 96 k-points) on 4 vCPUs, summing to 15 min.", "r²SCAN relaxation (24 atoms, 24 k-points, spin-polarised, 6 steps): 50 s on 4 vCPUs (Intel Xeon 6975P-C).", "r²SCAN single point with band energies (24 atoms, 96 k-points, bands at 69 k-points, spin-polarised): 1.9 min on 4 vCPUs (Intel Xeon 6975P-C).", "r²SCAN single point with band energies (24 atoms, 96 k-points, bands at 29 k-points, spin-polarised): 29 s on 16 vCPUs (AMD EPYC).", "Together these used 79 vCPU-minutes."]}}